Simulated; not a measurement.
{"formula": "CuC10O2N2H8S2", "space_group": "P-1", "property": "electric field gradients and quadrupole couplings", "method": {"name": "r²SCAN+rVV10", "program": "dft", "known_error": "In our tests on 74 crystals, none a known magnet or with a U, 83 quadrupole couplings lay typically 10% from the measured ones, but small ones can be far off, and in four salts with nearly degenerate d orbitals Fe's Mössbauer splittings were mostly 1.6 to 3 times too large."}, "notes": ["The gradients are for atoms at rest. Vzz is the tensor's principal value of largest size. A coupling is the size of eQVzz/h, for the isotope's tabulated quadrupole moment Q (Stone, IAEA, INDC(NDS)-0833, 2021). A site's number counts its element's sites in the structure's order.", "The gradients are those of the magnetic state, whose order, uneven filling of the orbitals or slight distortion can give a site a gradient or an asymmetry that the structure's symmetry forbids. Where it makes a site's atoms differ, the largest is given. An NQR line leaves out the hyperfine field of that order, which would split it.", "Our tests had no ²H, and no ¹⁴N in a molecule. Where water or a CH₃, NH₃ or NH₄ group turns, a measured coupling is an average, and can be far smaller.", "The remaining notes are on the crystal's structure and ground state.", "Without a U, the gap in r²SCAN+rVV10 of a compound with moments on an open d shell can be several times too narrow.", "r²SCAN+rVV10 can choose the wrong magnetic order, or give one to a crystal that really has none."], "caution": "Some of these results are doubtful; see the notes after them.", "values": {"sites": {"N": {"Vzz_1e21_V_per_m2": 5.52, "asymmetry": 0.71, "isotope": "14N", "quadrupole_coupling_size_MHz": 2.73, "highest_NQR_line_MHz": 2.54}, "H1": {"Vzz_1e21_V_per_m2": 2.91, "asymmetry": 0.06, "isotope": "2H", "quadrupole_coupling_size_MHz": 0.201, "highest_NQR_line_MHz": 0.154}, "H2": {"Vzz_1e21_V_per_m2": 2.91, "asymmetry": 0.07, "isotope": "2H", "quadrupole_coupling_size_MHz": 0.201, "highest_NQR_line_MHz": 0.154}, "H3": {"Vzz_1e21_V_per_m2": 2.71, "asymmetry": 0.08, "isotope": "2H", "quadrupole_coupling_size_MHz": 0.187, "highest_NQR_line_MHz": 0.144}, "H4": {"Vzz_1e21_V_per_m2": 2.84, "asymmetry": 0.07, "isotope": "2H", "quadrupole_coupling_size_MHz": 0.196, "highest_NQR_line_MHz": 0.151}, "Cu": {"Vzz_1e21_V_per_m2": 7.05, "asymmetry": 0.85, "Vzz_axis": "along b", "isotope": "63Cu", "quadrupole_coupling_size_MHz": 37.5, "highest_NQR_line_MHz": 20.9}, "C1": {"Vzz_1e21_V_per_m2": 3.21, "asymmetry": 0.09}, "C2": {"Vzz_1e21_V_per_m2": 2.37, "asymmetry": 0.45}, "C3": {"Vzz_1e21_V_per_m2": -3.18, "asymmetry": 0.15}, "C4": {"Vzz_1e21_V_per_m2": 2.56, "asymmetry": 0.2}, "C5": {"Vzz_1e21_V_per_m2": -2.31, "asymmetry": 0.08}, "O": {"Vzz_1e21_V_per_m2": 25.3, "asymmetry": 0.1, "isotope": "17O", "quadrupole_coupling_size_MHz": 15.7, "highest_NQR_line_MHz": 4.69}, "S": {"Vzz_1e21_V_per_m2": 18.8, "asymmetry": 0.12, "isotope": "33S", "quadrupole_coupling_size_MHz": 31.6, "highest_NQR_line_MHz": 15.8}}}, "structure": {"cell": {"a": 4.015, "b": 7.508, "c": 8.86, "alpha": 82.53, "beta": 87.98, "gamma": 86.46}, "sites": [["N", "2i", 0.3053, 0.7283, 0.8452], ["H", "2i", 0.0872, 0.3619, 0.4821], ["H", "2i", 0.2518, 0.0508, 0.4365], ["H", "2i", 0.2746, 0.4557, 0.9035], ["H", "2i", 0.3207, 0.6205, 0.3033], ["Cu", "1a", 0, 0, 0], ["C", "2i", 0.2588, 0.3384, 0.3888], ["C", "2i", 0.3503, 0.1643, 0.3649], ["C", "2i", 0.394, 0.5562, 0.8244], ["C", "2i", 0.3867, 0.481, 0.2916], ["C", "2i", 0.4273, 0.8723, 0.754], ["O", "2i", 0.0879, 0.7542, 0.9587], ["S", "2i", 0.3007, 0.0854, 0.7893]], "relaxed_in": "r²SCAN+rVV10", "starting_structure": "a measured one from the Crystallography Open Database"}, "ground_state": {"method": "r²SCAN+rVV10", "program": "dft", "energy_above_hull_meV_per_atom": 350, "magnetic_order": "ferromagnetic", "kind_of_order_is_decided_in_this_method": false}, "notes_on_the_results": {"notes": ["By Löwdin's projections, Cu's d orbitals hold 9.40 electrons, and dxy + dx²−y² − (dxz + dyz)/2 − dz² is +0.32, with z along the axis of Vzz. These counts move charge from anions to cations, so they compare only between sites with like neighbours, and to about 0.03 electron. A positive imbalance makes Vzz more positive, but uneven p orbitals, which aren't counted, often outweigh it.", "Where the asymmetry is near 1, Vzz's sign and axis say little.", "The remaining notes are on the crystal's structure and ground state.", "The magnetic order is undecided, since the lowest states are too close to rank with confidence.", "The gap depends on the order: in r²SCAN+rVV10 and on the same k-points, another state, with opposed spins and no net moment, has a gap that is 0.07 eV wider."]}, "run_times": {"this_property": ["r²SCAN+rVV10 single point with electric field gradients (25 atoms, 160 k-points, spin-polarised): 59 s on 16 vCPUs (AMD EPYC).", "r²SCAN+rVV10 single point (25 atoms, 160 k-points, spin-polarised): 31 s on 16 vCPUs (AMD EPYC).", "Together these used 24 vCPU-minutes."]}}